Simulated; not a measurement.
{"formula": "CsSrIrH6", "space_group": "P312", "property": "relaxed structure and formation energy", "method": {"name": "r²SCAN", "program": "dft", "known_error": "On compounds other than oxides and halides in our tests, it missed measured formation enthalpies by 0.06 eV per atom and volumes by 1.6% on average. Its competing phases and elements may have used any of our builds. Put on one zero, their energies agreed within 0.13 meV per atom in nine of ten, but about one magnetic run in fifty ended in another state."}, "notes": ["A learned potential took the relaxation's first steps, and DFT finished it. No distortion of lower symmetry was looked for, except any that an order of spins or orbitals brings, so the crystal may be unstable against one.", "The values with spin–orbit coupling rest on a further run, with no atom moved. All the others leave it out.", "The hull is built from a list of measured and predicted phases of these elements, in the same method. Most of those were relaxed by a learned potential and then loosely by DFT, which in a few left the potential's cell as it was.", "In our tests the cohesive energies of 22 transition metals missed by 0.4 eV per atom on average, and a compound carries its elements' errors in proportion.", "The formation energy leaves out zero-point energy, which matters with so much hydrogen.", "The formation energy is relative to bcc Cs, fcc Sr (ferromagnetic in r²SCAN, unlike the real metal; the moments lower that metal by about 8 meV per Sr atom), fcc Ir and H₂ molecules.", "Our list of phases has no other structure of this formula, so none was compared.", "The gap in r²SCAN is typically 20 to 30% too narrow, by our tests.", "With spin–orbit coupling a gap in r²SCAN is usually too narrow, so it needn't be nearer the real one than the gap without."], "values": {"formation_energy_eV_per_atom": -0.497, "energy_above_hull_meV_per_atom": 94, "cohesive_energy_eV_per_atom": 3.12, "band_gap_eV": 2.83, "gap_is_direct": true, "least_direct_gap_eV": 2.83, "density_g_per_cm3": 4.2, "volume_Å3_per_atom": 18.38, "magnetic_order": "none", "formation_energy_with_spin_orbit_eV_per_atom": -0.496, "band_gap_with_spin_orbit_eV": 2.48, "least_direct_gap_with_spin_orbit_eV": 2.5, "dimensions_of_bonding": 3, "is_polar": false, "nearest_neighbours_Å": {"Ir–H": 1.67, "Sr–H": 2.44, "Cs–H": 2.97}, "neighbours": {"Cs": "6 H at 2.97 Å", "Sr": "6 H at 2.44 Å", "Ir": "6 H at 1.67 Å [IrH₆ octahedron, angles 85 to 97°]", "H": "1 Ir at 1.67 Å, 1 Sr at 2.44 Å and 1 Cs at 2.97 Å"}, "shortest_distances_of_other_pairs_Å": {"Sr–Ir": 3.19}, "lowest_mixture_of_other_formulas": [{"formula": "Sr3Ir2H12", "space_group": "P-3m1", "share_of_atoms": 0.63, "formation_energy_eV_per_atom": -0.68, "structure_is_by_analogy": true}, {"formula": "Cs3IrH6", "space_group": "Fm-3m", "share_of_atoms": 0.37, "formation_energy_eV_per_atom": -0.442, "structure_is_from": "OQMD"}], "energy_above_that_mixture_meV_per_atom": 94}, "structure": {"cell": {"a": 5.533, "c": 6.239}, "sites": [["Cs", "1a", 0, 0, 0], ["Sr", "1d", "1/3", "2/3", 0.5], ["Ir", "1f", "2/3", "1/3", 0.5], ["H", "6l", 0.4252, 0.1033, 0.6671]], "relaxed_in": "r²SCAN", "before_relaxation": {"source": "a calculated one from the Alexandria database", "space_group": "P312", "cell": {"a": 5.521, "c": 6.112}, "sites": [["Cs", "1a", 0, 0, 0], ["Sr", "1d", "1/3", "2/3", 0.5], ["Ir", "1f", "2/3", "1/3", 0.5], ["H", "6l", 0.4234, 0.1022, 0.6732]]}}, "notes_on_the_results": {"notes": ["Through its 6 H, Sr shares edges with 3 Ir. Through its 6 H, Ir shares edges with 3 Sr. That count leaves out Cs.", "No moments survive from a start with parallel spins.", "The band gap is direct, at Γ. The valence bands are as high at a point near k = (0, 0, 0.19), to within 0.01 eV. Here k is in the reciprocal axes of the conventional cell."]}, "run_times": {"relaxation_and_ground_state": ["The learned potential PET-MAD, first guess at the structure, which DFT may not use (9 atoms): 13 s on 4 vCPUs (Intel Xeon).", "r²SCAN single point, 3 runs (9 atoms): from 9 s (4×4×4 k-mesh) to 15 s (294 k-points) on 4 vCPUs (Intel Xeon), summing to 35 s.", "r²SCAN relaxation (9 atoms, 4×4×4 k-mesh, 5 steps): 13 s on 4 vCPUs (Intel Xeon).", "r²SCAN single point with band energies, 2 runs (9 atoms, 4×4×4 k-mesh): 9 s (bands at 21 k-points) and 15 s (bands at 67 k-points) on 4 vCPUs (Intel Xeon).", "r²SCAN+SOC single point with band energies (9 atoms, 4×4×4 k-mesh, bands at 12 k-points): 23 s on 4 vCPUs (Intel Xeon).", "r²SCAN+SOC single point with band energies (9 atoms, 4×4×4 k-mesh, with a search for the band edges over many further k-points): 4 s on 16 vCPUs (Intel Xeon).", "Together these used 8.3 vCPU-minutes."]}}